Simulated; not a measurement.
{"formula": "Mn3Ir", "space_group": "Pm-3m", "property": "relaxed structure and ground state", "method": {"name": "vdW-DF2", "program": "VASP 6.6.1", "in_general": "The crystal is relaxed with density functional theory in VASP, a plane-wave PAW code, using vdW-DF2, a nonlocal van der Waals functional, with spin. DFT starts from a learned potential's guess (PET-MAD or PET-OMat) where that lies near the starting structure, and from the starting structure too where the guess goes far. A few collinear magnetic orders are tried wherever a moment survives, and the relaxation keeps the starting symmetry unless such an order lowers it. All this is at 0 K, for perfectly ordered crystals, without zero-point energy, spin–orbit coupling or a Hubbard U. VASP gives the energies, forces and stresses, and our own optimiser moves the atoms and the cell, with the stress corrected for the finite cutoff.", "caveats": ["This functional's exchange is a GGA's, which makes a magnetic insulator's gap far too narrow, or closes it. In our test rev-vdW-DF2 gave NiCl₂ 1.0 eV, where HSE06 gave 4.2."]}, "notes": ["This functional's exchange is a GGA's, which makes a magnetic insulator's gap far too narrow, or closes it. In our test rev-vdW-DF2 gave NiCl₂ 1.0 eV, where HSE06 gave 4.2."], "caution": "Some of these results are doubtful; see the notes after them.", "structure": {"cell": {"a": 3.777}, "sites": [["Mn", "3c", 0, 0.5, 0.5], ["Ir", "1a", 0, 0, 0]], "relaxed_in": "vdW-DF2", "starting_structure": "a calculated one from the Alexandria database", "before_relaxation": {"space_group": "Pm-3m", "cell": {"a": 3.694}, "sites": [["Mn", "3c", 0, 0.5, 0.5], ["Ir", "1a", 0, 0, 0]]}}, "values": {"volume_Å3_per_atom": 13.47, "density_g_per_cm3": 11.0, "formation_energy_eV_per_atom": -0.211, "band_gap_eV": 0.0, "magnetic_order": "ferrimagnetic", "net_spin_moment_μB_per_formula_unit": 1.58, "largest_atomic_spin_moment_μB": 2.81}, "notes_on_the_results": {"notes": ["Relaxed Mn₃Ir: space group Pm-3m, 4 atoms in the primitive cell, 13.47 Å³ per atom, 11.00 g/cm³", "Neighbours: Mn has 8 Mn at 2.67 Å and 4 Ir at 2.67 Å [cuboctahedron]. Ir has 12 Mn at 2.67 Å [cuboctahedron]. The shortest Ir–Ir distance is 3.78 Å.", "Formation energy: −0.211 eV per atom, from antiferromagnetic γ-Mn (space group I4/mmm, not its usual form) and fcc Ir (space group Fm-3m).", "Magnetism: ferrimagnetic, with a net moment of 1.58 μB per formula unit (μ₀M = 0.341 T). Spins are opposed in 2/3 of the Mn–Mn pairs at 2.67 Å and in none at 3.78 Å. The moments within atomic spheres, whose radii are about 0.4 of each atom's shortest bond and so grow with it, are Mn 2.16 and −2.81; Ir 0.04 μB.", "This is the lowest state found from 19 collinear starts. On one structure close to the final one, rougher runs with fewer k-points give the states these energies in meV per Mn, by the share of Mn–Mn pairs that are opposed: this order (2/3 at 2.67 Å and none at 3.78 Å), −249; 2/3 at 2.67 Å and 1/3 at 3.78 Å, −157; half at 2.67 Å and 2/3 at 3.78 Å, −109; half at 2.67 Å and all at 3.78 Å, −107; parallel (1.1 μB on Mn), 0. With each relaxed and with the full k-points, this state lies 215 meV per Mn below parallel spins. The list leaves out further states, from −104 up.", "By our own fit to the orders' energies, the couplings compete. So a non-collinear order, which this search leaves out, is likely to be lower.", "Band gap (vdW-DF2): none, so it is a metal. The density of states at the Fermi level, averaged over about 0.1 eV, is 0.88 per eV per atom. Its spin polarisation is 33%, in favour of the minority spin."], "on_the_method": {"caveats": ["Its ground state is ferrimagnetic by opposed spins, unequal in size or number, on sites that are all alike in the starting structure."]}}, "run_times": {"this_calculation": ["VASP, vdW-DF2 single point, 23 runs (light settings): from 21 s (4 atoms, 500 k-points) to 2.3 min (8 atoms, 250 k-points, spin-polarised) on 16 vCPUs, summing to 27 min.", "The learned potential PET-OMat, finite-difference Hessian to precondition DFT's relaxation, 8 runs: from 6 s to 10 s (both of those: 4 atoms) on 4 vCPUs (Intel Xeon), summing to 60 s.", "VASP, vdW-DF2 relaxation, 8 runs (spin-polarised): from 2.6 min (4 atoms, 2,000 k-points, 3 steps) to 12 min (8 atoms, 192 k-points, 6 steps) on 16 vCPUs, summing to 55 min.", "VASP, vdW-DF2 single point with band energies (4 atoms, 2,016 k-points, bands at 207 k-points, spin-polarised): 3.2 min on 16 vCPUs (Intel Xeon).", "Together these used 23 vCPU-hours."]}}